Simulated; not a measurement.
{"formula": "Ba2AgSb", "space_group": "Amm2", "property": "optical response and colour of a metal", "method": {"name": "r²SCAN+rVV10", "program": "dft", "known_error": "In our tests on 21 metals, its reflectance near 633 nm missed the measured one by 4 percentage points in the median, but by 19 to 28 in copper, TiN and AuAl₂, and in an earlier test by 38 in VN."}, "notes": ["The spectrum is that of independent particles, without local fields or spin–orbit coupling. The free electrons' damping isn't calculated, but taken as 0.1 eV. The transitions between bands are smeared by 0.1 eV, and their lifetimes, which would smooth peaks and dips, are left out.", "A reflectance is a flat surface's at normal incidence, and the colour is that of its mirror reflection in daylight. They and ε are means over polarisations. The film is free-standing and has that mean ε, and the sunlight is AM1.5G. The sphere is far smaller than the wavelength, and a value for a range is a mean over photon energy. The dip is the lowest clear local minimum from 390 to 750 nm, and its place is only rough.", "r²SCAN+rVV10 puts the filled d bands of Ag too high, so any transitions from them begin too low, in a true metal by some tenths of an eV."], "caution": "Some of these results are doubtful; see the notes after them.", "values": {"unscreened_plasma_energy_of_free_electrons_eV": null, "polarisation_of_plasmon_and_onset": "none, as they are those of the mean ε", "lowest_plasmon_eV": null, "interband_onset_eV": null, "reflectance_percent": {"450 nm": 37, "550 nm": 33, "633 nm": 31, "650 nm": 32}, "permittivity_at_633_nm": {"ε1": 4.8, "ε2": 7.2}, "dip_in_reflectance": {"wavelength_nm": 610, "reflectance_percent": 30}, "interband_ε2": {"0.5 eV": 8.1, "0.75 eV": 5.1, "1 eV": 6.6, "1.25 eV": 18, "1.5 eV": 15, "2 eV": 7.1, "3 eV": 9.2, "5 eV": 6.1}, "colour_CIELAB": {"L*": 64, "a*": -2, "b*": -6, "C*": 7}, "sunlight_absorbed_by_an_opaque_piece_percent": 62, "daylight_through_a_10_nm_film_percent": 45, "width_of_hyperbolic_range_eV": 0.0, "absorption_of_a_small_sphere_in_water_um2_per_um3": {"400 to 700 nm": 16, "700 to 1350 nm": 5.5}, "mean_interband_ε2_from_800_to_2500_nm": 10}, "structure": {"cell": {"a": 4.943, "b": 4.76, "c": 12.625}, "sites": [["Ba", "2a", 0, 0, 0], ["Ba", "2b", 0.5, 0, 0.2729], ["Ag", "2a", 0, 0, 0.709], ["Sb", "2b", 0.5, 0, 0.5606]], "relaxed_in": "r²SCAN+rVV10", "starting_structure": "a calculated one from the Alexandria database"}, "ground_state": {"method": "r²SCAN+rVV10", "program": "dft", "energy_above_hull_meV_per_atom": 96, "magnetic_order": "none"}, "notes_on_the_results": {"notes": ["In this method it is a semimetal, whose few free carriers depend on how the Fermi level is smeared. Their plasma energy comes out about 0.7 eV (0.5 along a, 1.0 along b and 0.5 along c), which is too rough to count as a value, and the plasmon gets none either.", "Up to 8 eV, the mean ε₂ of the transitions between bands has local peaks of 18 at 1.3 eV, 11 at 2.6 eV and 8.8 at 4.0 eV. It is already over 1 at 0.3 eV, the lowest energy that is looked at, so no onset is given.", "At 633 nm, depending on the polarisation, it reflects 32% along a, 26% along b and 34% along c, a contrast of 8 points.", "Between 0.5 and 5 eV, a small sphere of it in water absorbs with its most prominent peak at 1.84 eV, where its cross-section for each volume is 13 μm² per μm³ and ε is 1.3 + 8.8i for the polarisation that absorbs most. By 5 eV that cross-section has risen further, to 80. The sphere's plasmon needs ε₁ near −3.5 and a small ε₂.", "From 4.07 eV to 4.72 eV, ε₁ is negative for one polarisation and positive for another, and that is the widest of several such stretches. But to count as hyperbolic it has to be larger in size than ε₂ in both, and no such range is 0.05 eV wide. Within that stretch it comes nearest at 4.37 eV, where ε is −2.3 + 7.5i along a, 2.5 + 8.0i along b and 0.61 + 7.4i along c.", "The remaining notes are on the crystal's structure and ground state.", "Another structure of this formula, one from the Materials Project in space group Fm-3m, lies 47 meV per atom below the crystal.", "The ground state's bands, in r²SCAN+rVV10, touch or overlap only slightly, and that functional can close a real gap."]}, "run_times": {"this_property": ["r²SCAN+rVV10 single point with independent-particle optics (4 atoms, 200 k-points, 100-point k-mesh for the optics, 77 bands, k·p interpolation between the k-points): 38 s on 4 vCPUs (AMD EPYC)."]}}